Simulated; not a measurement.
{"formula": "Mg2CdZn2Te5", "space_group": "I-4m2", "property": "lattice thermal conductivity", "of": {"temperature_K": 300}, "method": {"name": "the phonons' Boltzmann equation with three-phonon, four-phonon and isotope scattering, and wave-like tunnelling between branches, on forces from r²SCAN+rVV10", "program": "The DFT code, phono3py 4.13 and FourPhonon 1.3, with our own scripts for the force constants", "known_error": "In our test of r²SCAN near 300 K on 44 crystals that are bonded in three dimensions, it lay typically 13% above single crystals' measured values and 50% above polycrystals', and one in ten was off by a factor of 2."}, "notes": ["Mg and Cd are ordered here on sites with like surroundings, over which a real sample may mix them at random. The conductivity is the ordered model's. Scattering by disorder is left out, so the disordered alloy's may be several times lower, above all where it mixes unlike masses.", "The conductivity is a mean over directions, for the perfect lattice as it is at 0 K, whether or not that survives to this temperature.", "The force constants were fitted to the forces in 128 randomly displaced supercells, with Born charges found by perturbation theory with r²SCAN.", "The strongest bonds set the cubic forces' share, which says little of a loosely held atom.", "The carriers' medians are weighted by the heat that each mode carries, and that of the free path needn't be the product of the other two. These medians follow whichever modes still carry the heat, so more scattering can raise them.", "Branches are counted from the lowest at each wavevector.", "The phonons' mesh has 1,014 wavevectors, and a listed mode's share of the heat is that of all its equivalent wavevectors together. The modes nearest Γ also stand for the longer waves that the mesh misses, so their shares, and those of the lowest frequencies, depend on the mesh. The four-phonon rates are sampled at random, so the lifetime and share of a mode that is scattered mostly that way can be far off.", "Tunnelling between branches is in the conductivity, and is left out of the shares of the heat and of the medians.", "The grains' walls are taken to scatter every phonon. The values by axis within one grain have the bulk crystal's tunnelling.", "An element's sites are numbered in the order in which the structure lists them.", "Wavevectors q are in the reciprocal axes of the conventional cell.", "The values leave out spin–orbit coupling.", "The remaining notes are on the crystal's structure and ground state.", "The gap in r²SCAN+rVV10 is typically 20 to 30% too narrow, by our tests.", "With spin–orbit coupling a gap in r²SCAN+rVV10 is usually too narrow, so it needn't be nearer the real one than the gap without."], "structure": {"cell": {"a": 4.446, "c": 31.845}, "sites": [["Mg", "4e", 0, 0, 0.1979], ["Cd", "2a", 0, 0, 0], ["Zn", "4e", 0, 0, 0.4005], ["Te", "2c", 0, 0.5, 0.25], ["Te", "4f", 0, 0.5, 0.0538], ["Te", "4f", 0, 0.5, 0.6456]], "relaxed_in": "r²SCAN+rVV10", "starting_structure": "a calculated one, made by putting other elements into a structure from the Materials Project or the Crystallography Open Database and relaxing it with the learned potential PET-OMat"}, "values": {"conductivity_W_per_m_K": 5.6, "conductivity_by_axis_W_per_m_K": {"a": 6.5, "b": 6.5, "c": 3.8}, "isotopically_pure_conductivity_W_per_m_K": 5.8, "conductivity_in_100_nm_grains_W_per_m_K": 3.0, "conductivity_by_axis_within_one_100_nm_grain_W_per_m_K": {"a": 3.7, "b": 3.7, "c": 1.6}, "frequency_below_which_heat_is_carried_in_100_nm_grains_cm-1": {"50%": 47, "90%": 91}, "percent_of_heat_by_the_lowest_three_branches_in_100_nm_grains": 35, "lattice_thermal_diffusivity_mm2_per_s": 4.5, "isochoric_heat_capacity_MJ_per_m3_K": 1.26, "heat_carriers": {"median_free_path_nm": 83, "median_speed_km_per_s": 1.7, "median_lifetime_ps": 57, "percent_of_heat_capacity_that_carries_half_the_heat": 1.5}, "frequency_below_which_heat_is_carried_cm-1": {"50%": 31, "90%": 74}, "percent_of_heat_by_frequency_cm-1": {"0 to 20": 24, "20 to 30": 25, "30 to 40": 13, "40 to 50": 10, "50 to 60": 9, "60 to 70": 8, "70 to 80": 3, "80 to 90": 3, "90 to 100": 2, "over 100": 4}, "percent_of_heat_by_branch": {"1": 20, "2": 20, "3": 16, "4": 7, "5": 6, "6": 3, "7 to 30": 28}, "modes_that_carry_the_most_heat": [{"branch": 3, "at": "q = (1/13, 0, 1/3)", "equivalent_wavevectors": 8, "frequency_cm-1": 26, "speed_km_per_s": 3.4, "lifetime_ps": 94, "percent_of_heat": 3.6}, {"branch": 3, "at": "q = (1/13, 0, 0)", "equivalent_wavevectors": 4, "frequency_cm-1": 22, "speed_km_per_s": 3.6, "lifetime_ps": 110, "percent_of_heat": 2.9}, {"branch": 2, "at": "q = (1/13, 0, 1/3)", "equivalent_wavevectors": 8, "frequency_cm-1": 12, "speed_km_per_s": 1.8, "lifetime_ps": 280, "percent_of_heat": 2.9}, {"branch": 2, "at": "q = (1/13, 0, 0)", "equivalent_wavevectors": 4, "frequency_cm-1": 13, "speed_km_per_s": 2.2, "lifetime_ps": 200, "percent_of_heat": 2.0}, {"branch": 3, "at": "q = (0, 0, 1/3)", "equivalent_wavevectors": 2, "frequency_cm-1": 12, "speed_km_per_s": 3.5, "lifetime_ps": 310, "percent_of_heat": 1.9}, {"branch": 1, "at": "q = (1/13, 1/13, 1/3)", "equivalent_wavevectors": 8, "frequency_cm-1": 14, "speed_km_per_s": 1.8, "lifetime_ps": 190, "percent_of_heat": 1.8}, {"branch": 1, "at": "q = (1/13, 0, 1/3)", "equivalent_wavevectors": 8, "frequency_cm-1": 10, "speed_km_per_s": 1.6, "lifetime_ps": 190, "percent_of_heat": 1.6}, {"branch": 3, "at": "q = (1/13, 1/13, 0)", "equivalent_wavevectors": 4, "frequency_cm-1": 27, "speed_km_per_s": 3.1, "lifetime_ps": 99, "percent_of_heat": 1.5}], "heat_capacity_weighted_anharmonic_linewidth_percent_of_frequency": 1.2, "cubic_forces_at_classical_thermal_displacements_percent_of_harmonic": 23, "four_phonon_percent_of_heat_carrying_phonons_scattering": 23, "tunnelling_percent_of_conductivity": 2}, "ground_state": {"method": "r²SCAN+rVV10", "program": "dft", "energy_above_hull_meV_per_atom": 15, "magnetic_order": "none"}, "notes_on_the_results": {"notes": ["The conductivity would be 35% higher without four-phonon scattering, and 1% lower in the relaxation-time approximation.", "Our own correction for the longest sound waves, which phono3py's mesh samples poorly, gives 9% of the conductivity.", "Tunnelling isn't calculated again for the mean values without four-phonon scattering, with one isotope of each element and in grains, but is held at 0.12 W/(m K).", "By the fitted force constants, the lowest optical mode at Γ is 33 cm⁻¹, moving the atoms mostly perpendicular to c, with 60% of its kinetic energy on Te (34% on Te2 and 26% on Te3), 20% on Zn and 18% on Cd; and the lowest mode of the waves that double the cell, at the zone-boundary point q = (0, 0, 1), is 19 cm⁻¹, moving the atoms mostly perpendicular to c, with 60% of its kinetic energy on Te (36% on Te2 and 22% on Te3), 23% on Cd and 16% on Zn. Under 40 cm⁻¹ the fit can be off by tens of cm⁻¹, and can hide a weak instability.", "A separate calculation of its harmonic spectrum, by frozen waves, found no imaginary mode at its own wavevectors."]}, "run_times": {"this_property": ["Drawing of randomly displaced supercells: 2 s on 4 vCPUs (AMD EPYC).", "r²SCAN+rVV10 single point, 114 runs: from 8 s (40 atoms, 4 k-points) to 48 s (50 atoms, 18 k-points) on 16 vCPUs (AMD EPYC), summing to 26 min.", "r²SCAN+rVV10 single point, 18 runs (30 atoms, 6 k-points): 16 to 26 s each on 4 vCPUs (AMD EPYC), summing to 6.5 min.", "r²SCAN DFPT permittivity and Born charges with their ground state (10 atoms, 49 k-points, 200-point k-mesh for the density and further k-points of its own for the field's response): 44 s on 16 vCPUs (AMD EPYC).", "phono3py and FourPhonon, phonon Boltzmann transport with three-phonon scattering and randomly sampled four-phonon processes, after a fit of force constants to given forces (10 atoms, 1,014 three-phonon q-points): 3.8 min on 16 vCPUs (AMD EPYC).", "Together these used 8.5 vCPU-hours."]}}